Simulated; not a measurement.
{"formula": "Ca4Au2Ge", "space_group": "R-3m", "property": "relaxed structure and formation energy", "method": {"name": "r²SCAN", "program": "dft", "known_error": "On alloys and other crystals with few anions or none in our tests, it missed measured formation enthalpies by 0.05 eV per atom and volumes by 1.5% on average. Its competing phases and elements may have used any of our builds. Put on one zero, their energies agreed within 0.13 meV per atom in nine of ten, but about one magnetic run in fifty ended in another state."}, "notes": ["A learned potential took the relaxation's first steps, and DFT finished it. No distortion of lower symmetry was looked for, except any that an order of spins or orbitals brings, so the crystal may be unstable against one.", "The values with spin–orbit coupling rest on a further run, with no atom moved. All the others leave it out.", "The hull is built from a list of measured and predicted phases of these elements, in the same method. Most of those were relaxed by a learned potential and then loosely by DFT, which in a few left the potential's cell as it was.", "In our tests the cohesive energies of 22 transition metals missed by 0.4 eV per atom on average, and a compound carries its elements' errors in proportion.", "The states at the Fermi level are averaged over about 0.1 eV.", "A label such as Ca1 counts that element's sites, in the structure's order.", "The formation energy is relative to fcc Ca, fcc Au and diamond Ge.", "Our list of phases has no other structure of this formula, so none was compared."], "values": {"formation_energy_eV_per_atom": -0.714, "energy_above_hull_meV_per_atom": 84, "cohesive_energy_eV_per_atom": 3.44, "band_gap_eV": 0.0, "states_at_fermi_level_per_eV_per_atom": 0.3, "unenhanced_sommerfeld_coefficient_mJ_per_K2_per_mol_of_atoms": 0.71, "density_g_per_cm3": 5.59, "volume_Å3_per_atom": 26.62, "magnetic_order": "none", "formation_energy_with_spin_orbit_eV_per_atom": -0.717, "band_gap_with_spin_orbit_eV": 0.0, "states_at_fermi_level_with_spin_orbit_per_eV_per_atom": 0.33, "dimensions_of_bonding": 3, "is_polar": false, "nearest_neighbours_Å": {"Ca–Au": 3.07, "Ca–Ge": 3.1}, "neighbours": {"Ca1": "4 Au at 3.07 Å, 1 Ge at 3.13 Å and 6 Ca (3 at 3.60 and 3 at 3.62 Å)", "Ca2": "3 Ge at 3.10 Å, 4 Au (3 at 3.14 and 1 at 3.23 Å) and 6 Ca (3 at 3.58 and 3 at 3.60 Å)", "Au": "8 Ca (4 at 3.07, 3 at 3.14 and 1 at 3.23 Å)", "Ge": "8 Ca (6 at 3.10 and 2 at 3.13 Å) [cube]"}, "shortest_distances_of_other_pairs_Å": {"Au–Ge": 3.65}, "lowest_mixture_of_other_formulas": [{"formula": "CaAu", "space_group": "P2_1/m", "share_of_atoms": 0.571, "formation_energy_eV_per_atom": -0.853, "structure_is_by_analogy": true}, {"formula": "Ca2Ge", "space_group": "Pnma", "share_of_atoms": 0.429, "formation_energy_eV_per_atom": -0.723, "structure_is_from": "the Materials Project"}], "energy_above_that_mixture_meV_per_atom": 84}, "structure": {"cell": {"a": 5.062, "c": 25.195}, "sites": [["Ca", "6c", 0, 0, 0.1243], ["Ca", "6c", 0, 0, 0.3744], ["Au", "6c", 0, 0, 0.2463], ["Ge", "3a", 0, 0, 0]], "relaxed_in": "r²SCAN", "before_relaxation": {"source": "a calculated one from the Alexandria database", "space_group": "R-3m", "cell": {"a": 5.116, "c": 25.324}, "sites": [["Ca", "6c", 0, 0, 0.1241], ["Ca", "6c", 0, 0, 0.3744], ["Au", "6c", 0, 0, 0.2461], ["Ge", "3a", 0, 0, 0]]}}, "notes_on_the_results": {"notes": ["No moments survive from a start with parallel spins.", "Its electrons could fill whole bands, but these overlap the next by at least 0.76 eV."]}, "run_times": {"relaxation_and_ground_state": ["The learned potential PET-MAD, first guess at the structure, which DFT may not use (7 atoms): 11 s on 4 vCPUs (Intel Xeon).", "r²SCAN single point, 4 runs (7 atoms): from 4 s (196 k-points, light settings) to 7 s (500 k-points) on 4 vCPUs (AMD EPYC), summing to 22 s.", "r²SCAN relaxation (7 atoms, 242 k-points, 5 steps): 10 s on 4 vCPUs (AMD EPYC).", "r²SCAN single point with band energies (7 atoms, 256 k-points, bands at 150 k-points): 7 s on 16 vCPUs (AMD EPYC).", "r²SCAN single point with density of states (7 atoms, 108 k-points, 864-point k-mesh for the density of states): 9 s on 4 vCPUs (AMD EPYC).", "r²SCAN+SOC single point with density of states (7 atoms, 108 k-points, 864-point k-mesh for the density of states): 15 s on 16 vCPUs (AMD EPYC).", "Together these used 9.3 vCPU-minutes."]}}